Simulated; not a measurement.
{"formula": "ZrS2", "space_group": "P-3m1", "property": "the optical frequencies, with the atoms that move in each", "method": {"name": "lattice dynamics at Γ, starting from the crystal as relaxed in vdW-DF3-opt2", "program": "VASP 6.6.1", "run_in": "vdW-DF3-opt2", "as_run": ["VASP calculated the vibrations at Γ from displacements in vdW-DF3-opt2, for the relaxed crystal."], "in_general": "The harmonic frequencies at the zone centre of the primitive cell are calculated in the ground state's own method and magnetic order, for a metal or an insulator. They leave out the longitudinal shift, anharmonicity and the rest of the zone, so they can't show that a crystal is stable. Against 15 or more crystals' measurements, r²SCAN's and HSE06's highest frequency was typically 2 or 3% off, more if soft. Our DFT code gives the force constants, or VASP the forces on displaced atoms, from which our own scripts take them. The scripts impose the crystal's symmetry and the acoustic sum rule, and find the modes."}, "notes": ["VASP calculated the vibrations at Γ from displacements in vdW-DF3-opt2, for the relaxed crystal."], "values": {"lowest_optical_vibration_at_Γ_in_cm⁻¹": 157, "highest_vibration_at_Γ_without_the_longitudinal_shift_in_cm⁻¹": 321}, "structure": {"cell": {"a": 3.65, "c": 5.781}, "sites": [["Zr", "1a", 0, 0, 0], ["S", "2d", "1/3", "2/3", 0.2524]], "relaxed_in": "vdW-DF3-opt2", "starting_structure": "a calculated one from the Materials Project"}, "notes_on_the_results": {"notes": ["Optical vibrations at Γ in cm⁻¹, each with the element that has the largest share of its kinetic energy: 157 (×2, 59% S), 249 (×2, 100% S), 316 (100% S), 321 (59% S). In a polar crystal these are the transverse frequencies.", "Each element's frequency in cm⁻¹, if one of its atoms moved in every primitive cell, all in step, with the other atoms held, as a root mean square over sites and directions: Zr 145 and S 229. That leaves out the forces between an atom and its own copies, the nearest 3.6 Å away, so an atom that moved alone could be far faster. The root mean square of all the frequencies at Γ, with the three acoustic ones as zero, is 205 cm⁻¹."]}, "run_times": {"this_calculation": ["VASP, vdW-DF3-opt2 forces in one displaced cell for Γ phonons, 3 runs (3 atoms, 450 k-points): 66 s to 3.2 min each on 16 vCPUs (AMD EPYC), summing to 5.5 min."]}}